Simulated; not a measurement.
{"formula": "Ca4Zn3F14", "space_group": "P-62m", "property": "relaxed structure and formation energy", "method": {"name": "r²SCAN", "program": "dft", "known_error": "On oxides and halides in our tests, it missed measured formation enthalpies by 0.07 eV per atom and volumes by 1% on average. Its competing phases and elements may have used one too. Put on one zero, their energies agreed within 0.13 meV per atom in nine of ten, but about one magnetic run in fifty ended in another state."}, "notes": ["A learned potential took the relaxation's first steps, and DFT finished it. No distortion of lower symmetry was looked for, except any that an order of spins or orbitals brings, so the crystal may be unstable against one.", "The hull is built from a list of measured and predicted phases of these elements, in the same method. Most of those were relaxed by a learned potential and then loosely by DFT, which in a few left the potential's cell as it was.", "A label such as Ca1 counts that element's sites, in the structure's order.", "The formation energy is relative to fcc Ca, hcp Zn and F₂ molecules.", "Our list of phases has no other structure of this formula, so none was compared.", "The gap of a halide in r²SCAN is typically 25 to 35% too narrow, by our tests."], "structure": {"cell": {"a": 6.436, "c": 6.964}, "sites": [["Ca", "2c", "1/3", "2/3", 0], ["Ca", "2e", 0, 0, 0.2288], ["Zn", "3g", 0.4128, 0, 0.5], ["F", "2d", "1/3", "2/3", 0.5], ["F", "3f", 0.7365, 0, 0], ["F", "3g", 0.7671, 0, 0.5], ["F", "6i", 0.3862, 0, 0.2192]], "relaxed_in": "r²SCAN", "before_relaxation": {"source": "a guess, made by putting other elements into another crystal's structure, and relaxing or resizing it with learned potentials", "space_group": "P-62m", "cell": {"a": 6.469, "c": 6.89}, "sites": [["Ca", "2c", "1/3", "2/3", 0], ["Ca", "2e", 0, 0, 0.2306], ["Zn", "3g", 0.4167, 0, 0.5], ["F", "2d", "1/3", "2/3", 0.5], ["F", "3f", 0.7366, 0, 0], ["F", "3g", 0.7666, 0, 0.5], ["F", "6i", 0.3871, 0, 0.2181]]}}, "values": {"formation_energy_eV_per_atom": -3.491, "energy_above_hull_meV_per_atom": 46, "cohesive_energy_eV_per_atom": 4.68, "band_gap_eV": 5.77, "gap_is_direct": false, "least_direct_gap_eV": 5.84, "density_g_per_cm3": 4.14, "volume_Å3_per_atom": 11.9, "magnetic_order": "none", "dimensions_of_bonding": 3, "is_polar": false, "nearest_neighbours_Å": {"Zn–F": 1.94, "Ca–F": 2.33}, "neighbours": {"Ca1": "9 F (3 at 2.40 and 6 at 2.51 Å)", "Ca2": "9 F (3 at 2.33, 3 at 2.41 and 3 at 2.49 Å) [CaF₉ tricapped trigonal prism]", "Zn": "7 F (4 at 1.94 to 1.96 and 3 at 2.28 to 2.31 Å) [ZnF₇ pentagonal bipyramid]", "F1": "3 Zn at 1.94 Å", "F2": "4 Ca (2 at 2.33 and 2 at 2.40 Å)", "F3": "3 Zn (1 at 2.28 and 2 at 2.31 Å) and 2 Ca at 2.41 Å", "F4": "1 Zn at 1.96 Å and 3 Ca (1 at 2.49 and 2 at 2.51 Å)"}, "shortest_distances_of_other_pairs_Å": {"Ca–Ca": 3.19, "Ca–Zn": 3.26, "Zn–Zn": 3.36}, "lowest_mixture_of_other_formulas": [{"formula": "CaF2", "space_group": "Fm-3m", "share_of_atoms": 0.571, "formation_energy_eV_per_atom": -4.245, "structure_is_from": "the Materials Project"}, {"formula": "ZnF2", "space_group": "P4_2/mnm", "share_of_atoms": 0.429, "formation_energy_eV_per_atom": -2.591, "structure_is_from": "the Materials Project"}], "energy_above_that_mixture_meV_per_atom": 46}, "notes_on_the_results": {"notes": ["Through its 9 F, Ca1 shares faces with 3 Ca, edges with 6 Ca, and corners with 6 Zn. Through its 9 F, Ca2 shares faces with 2 Ca and 3 Zn, edges with 6 Ca, and corners with 3 Zn. Through its 7 F, Zn shares faces with 2 Ca, edges with 4 Zn, and corners with 6 Ca and 2 Zn.", "The relaxed crystal is itself among the listed phases, one built by analogy.", "No moments survive from a start with parallel spins.", "The band gap is indirect, from L to Γ. The least direct gap lies at Γ."]}, "run_times": {"relaxation_and_ground_state": ["The learned potential PET-MAD, first guess at the structure, which DFT may not use (21 atoms): 10 s on 4 vCPUs (Intel Xeon).", "r²SCAN single point, 2 runs (21 atoms): 23 s (4×4×4 k-mesh, spin-polarised) and 30 s (6×6×6 k-mesh) on 4 vCPUs (AMD EPYC).", "r²SCAN relaxation (21 atoms, 4×4×4 k-mesh, 5 steps): 22 s on 4 vCPUs (AMD EPYC).", "r²SCAN single point with band energies (21 atoms, 4×4×4 k-mesh, bands at 52 k-points): 17 s on 16 vCPUs (AMD EPYC).", "r²SCAN single point with band energies (21 atoms, 4×4×4 k-mesh, bands at 18 k-points): 21 s on 4 vCPUs (AMD EPYC).", "Together these used 12 vCPU-minutes."]}}